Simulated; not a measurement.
{"property": "capture of carriers at a defect's level", "host": "Hf₀.₅Zr₀.₅O₂ in hafnia's polar orthorhombic form, with Hf and Zr in alternate (001) planes", "formula": "HfZrO4", "space_group": "Pc", "defect": "Y on a site of Hf next to an interstitial H", "symbol": "Y_Hf–H_i", "level": "(+1/0)", "series": ["Capture at the levels of Y_Hf–H_i in Hf₀.₅Zr₀.₅O₂ in hafnia's polar orthorhombic form, with Hf and Zr in alternate (001) planes", "Capture at the (+1/0) level of Y_Hf in Hf₀.₅Zr₀.₅O₂ in hafnia's polar orthorhombic form, with Hf and Zr in alternate (001) planes, alone and with a neighbouring defect", "Capture at the (+1/0) level of H_i in Hf₀.₅Zr₀.₅O₂ in hafnia's polar orthorhombic form, with Hf and Zr in alternate (001) planes, alone and with a neighbouring defect"], "method": "Every value is calculated by DFT, and not measured, in our plane-wave PAW DFT code. Each is under its method's name: the screened hybrid HSE06; DD-r²SCAN, which is r²SCAN with a share of 1/ε∞ = 0.205 of unscreened exact exchange; the middle-range hybrid HISS; or plain r²SCAN, whose gap is too narrow. The cell has 144 sites, on r²SCAN's lattice, with one mean-value k-point and smooth cutoffs centred on 510 eV (HSE06 and HISS) and 540 eV (DD-r²SCAN and r²SCAN). Each charge's start came from a search of many sites, shapes and spins in r²SCAN and HSE06, on an earlier build. HSE06 relaxed those starts. To find two states that a downhill path joins, one charge's structure is then given the other charge and relaxed. Each method relaxed both states at those spins, and followed each along the line through the minima, with closed shells kept unpolarised. Lower electronic states were searched for at both minima's structures, and not at the other points. The points take a looser SCF tolerance than the default, which moved a test's energy by under 0.2 meV. Where the carrier leaves its orbital on the defect, the difference of the two curves is extended as a straight line. Levels have Kumagai and Oba's correction (Phys. Rev. B 89, 195205), and count from that method's own band edges. The ions beyond the cell are added, as a second vibration that a point charge displaces, to the relaxation energies, Huang–Rhys factors, light, barriers and cross-sections. Cross-sections follow Alkauskas, Yan and Van de Walle (Phys. Rev. B 90, 075202), on each method's anharmonic curves. All take HSE06's electron–phonon coupling with the bands within 26 meV of the edge, uncorrected for the cell's charge, and a point charge's Sommerfeld factor at HSE06's harmonic mean mass. That analysis is by our own code. There is no spin–orbit coupling, dispersion term, vibrational entropy or narrowing of the gap by vibrations.", "lab_check": {"result": "This kind missed most of the marks that were set before it was compared with measurements. Only its levels passed. The figures are HSE06's, mostly for Si, Ge and GaN, and no gate oxide or silicon nitride was checked.", "levels": "Passed in HSE06 and DD-r²SCAN, and missed in the other two. 55 of 57 were found, and missed by 0.13 eV on average (10% of the gap), and by up to 0.67. DD-r²SCAN's missed by 0.13, HISS's by 0.18 and r²SCAN's by 0.28. Differences within a host missed by 0.14 eV, which is 90% of their mean size, though those over 0.2 eV had the right sign in 93% of pairs. The only three in oxides (Ga₂O₃ and ZnO) were all about 0.4 eV too shallow (34 to 71% of their depth). HSE06's gaps of GaN and AlN are 8% too narrow, and the other hybrids' 5 to 16% too wide. Oxides' gaps may be further off.", "relaxation_energies": "Missed. 20 were too large by 0.17 eV on average (53% of the measured mean), as an offset and not a factor, and the other hybrids' were larger still. In GaN about 0.07 eV of that comes from how the measured ones are defined. Changes within a host were good to 28%, and those over 0.1 eV had the right sign in 96% of pairs. Ten phonon energies were 37% too low, largely as they leave out the ions beyond the cell.", "light": "Missed. All 16 energies were too low, by 0.45 eV on average (17%; DD-r²SCAN's missed by 12% and HISS's by 11%) and by up to 1.3 in ZnO, though changes over 0.2 eV within a host all had the right sign. Ten widths in GaN were within 11% on average, but their order was unreliable.", "cross_sections": "Missed badly. 30 of 44 got a value. The 16 that release under three times their relaxation energy were off by a median factor of 10, and by up to 10⁵. The other 14 were off by a median factor of about 6,000, and by up to 10¹⁰ or more, nearly all too low, as were all 7 at attractive centres.", "barriers": "Missed. The cross-sections' own had a value for only 11, which missed by 0.02 eV on average, or as much as their size. Of the 16 classical barriers on the curves, 8 were under 0.1 eV, and the rest were 0.12 to 2.3 eV. So a high barrier or a small cross-section here doesn't show that the real capture is slow."}, "known_error": "A random sample, of 69 levels of 25 defects, was repeated in HSE06 in a cell about twice as large, at one k-point. In gaps over 2 eV the levels moved by 0.3% of the gap on average, the relaxation energies by 1.5% of their mean and the barriers by 5% of theirs. In narrower gaps those were 1.3%, 7% and 27%, the last mostly in a few cases. Cross-sections typically moved under twofold, but at worst by over 10⁵ (in Ge). By the later, fuller set of those repeats, about one in nine distances between the minima, and one in seven Huang–Rhys factors, moved by 10% or more. Searching 26 crossings in all coordinates changed their barriers by about 20% of their mean, and lowered 5 by over 0.1 eV. In a small cell, VASP's HSE06 repeated 172 sums of the two relaxation energies to 0.3% of their mean in the wider gaps, and to 0.5% in the narrower. In one more it ended in another electronic state, and was 55% higher. A barrier that rests on an extended curve is rough. Searching 61 defects again, with three times the random moves, found a lower state at 7 of their 183 stable charges (4%).", "definitions": "Q is the mass-weighted distance along the straight line from the higher charge's minimum (x = 0) to the lower's (x = 1). A charge's relaxation energy is its energy at the other's structure above its own minimum. Its phonon energy is from the cell's curvature along Q about that minimum, and its Huang–Rhys factor counts the phonons in its relaxation. A barrier on the curves is the least classical energy at which the two states meet, with the carrier at its band's edge. Tunnelling or a crossing off the line can make a real activation energy far lower, and a repulsive centre's field adds to it. Marcus's is (released − λ)²/4λ, for the mean relaxation energy λ, where the two are within twofold. A capture is inverted if it releases more than the final charge's relaxation energy. Light's energies are vertical ones, between the level and that band's edge. They're given where they lie in the gap and both charges keep the carrier on the defect, and don't show that it glows. A width is at half height, for a Gaussian. It takes one vibration along the line for all those in the cell, and so is narrower than they would give wherever soft and stiff ones both take part. A cross-section is for direct capture by many phonons alone, into one final structure, and is the coefficient over √(3kT/m), with the density-of-states mass. It leaves out capture through excited or hydrogen-like states, other vibrations, Auger capture and light, so a real one can be far larger. The carrier is taken to be in its band, though many oxides trap holes by themselves. A host's atom between the sites, with an empty site beside it, has sometimes just swung aside by about 1 Å, with its bonds whole. A small v is a vacancy.", "notes_with_values_in_HSE06_unless_they_name_another_method": ["In this host HSE06 traps a hole with no defect, about 0.35 eV from its band's edge. So a defect binds one only by as much as its level is deeper than that.", "Some of these results are doubtful; see the notes after them."], "band_gap_eV": {"HSE06": 5.62, "DD-r²SCAN": 6.33, "HISS": 6.49, "r²SCAN": 4.47}, "level_above_valence_band_eV": {"HSE06": 0.45, "DD-r²SCAN": 0.81, "HISS": 0.92, "r²SCAN": -0.16}, "distance_between_the_minima_u½Å": {"HSE06": 2.7, "DD-r²SCAN": 2.74, "HISS": 2.84, "r²SCAN": 2.2}, "longest_move_of_an_atom_Å": {"HSE06": 0.2, "DD-r²SCAN": 0.16, "HISS": 0.17, "r²SCAN": 0.17}, "part_of_each_relaxation_energy_from_ions_beyond_the_cell_eV": 0.29, "states": [{"charge": 1, "net_spin_μB": 1, "structure_in_HSE06": "One Y lies on a 7-fold site of Hf, with 8 O at 2.14 to 3.05 Å and 1 H at 2.74 Å. One H lies between the sites, with 1 O at 0.97 Å. Those two atoms are 2.74 Å apart.", "relaxation_is_a_rough_one_from_an_extended_curve_in": "HSE06, DD-r²SCAN and r²SCAN", "relaxation_energy_eV": {"HSE06": 1.01, "DD-r²SCAN": 1.14, "HISS": 1.3, "r²SCAN": 0.78}, "phonon_energy_meV": {"HSE06": 32, "DD-r²SCAN": 33, "HISS": 34, "r²SCAN": 24}, "Huang_Rhys_factor": {"HSE06": 26.0, "DD-r²SCAN": 30.0, "HISS": 34.0, "r²SCAN": 24.0}}, {"charge": 0, "net_spin_μB": 0, "structure_in_HSE06": "One Y lies on a 7-fold site of Hf, with 7 O at 2.15 to 2.35 Å and 1 H at 2.77 Å. One H lies between the sites, with 1 O at 0.97 Å. Those two atoms are 2.77 Å apart.", "relaxation_energy_eV": {"HSE06": 1.44, "DD-r²SCAN": 1.39, "HISS": 1.47, "r²SCAN": 1.0}, "phonon_energy_meV": {"HSE06": 36, "DD-r²SCAN": 36, "HISS": 36, "r²SCAN": 35}, "Huang_Rhys_factor": {"HSE06": 35.0, "DD-r²SCAN": 34.0, "HISS": 36.0, "r²SCAN": 24.0}}], "electron_capture": {"reaction": "Y_Hf–H_i(+1) + e⁻ → Y_Hf–H_i(0)", "centre": "attractive", "energy_released_eV": {"HSE06": 5.17, "DD-r²SCAN": 5.52, "HISS": 5.57, "r²SCAN": 4.62}, "barrier_rests_on_an_extended_curve_in": "r²SCAN", "barrier_on_the_curves_eV": {"DD-r²SCAN": "over 2.5", "HISS": "over 2.5"}, "Marcus's_barrier_eV": {"HSE06": "over 2.5", "DD-r²SCAN": "over 2.5", "HISS": "over 2.5", "r²SCAN": "over 2.5"}, "emitted_light_eV": {"HSE06": 3.73, "DD-r²SCAN": 4.12, "HISS": 4.1, "r²SCAN": 3.63}, "its_width_at_0_K_eV": {"HSE06": 0.63, "DD-r²SCAN": 0.59, "HISS": 0.6, "r²SCAN": 0.57}, "doubts_on_the_cross_section": "In HSE06 the capture releases over three times its relaxation energy, where one vibration gives far too little, and other routes usually take over. An attractive centre often captures much faster through its hydrogen-like states.", "direct_multiphonon_cross_section_at_300_K_cm²": {"HSE06": "under 1e-24", "DD-r²SCAN": "under 1e-24", "HISS": "under 1e-24", "r²SCAN": "under 1e-24"}, "in_HSE06": {"coupling_eV_per_u½Å": 0.0083, "coupling_taken_at": "Y_Hf–H_i(+1)", "Sommerfeld_factor_at_300_K": 9.2}}, "hole_capture": {"reaction": "Y_Hf–H_i(0) + h⁺ → Y_Hf–H_i(+1)", "centre": "neutral", "energy_released_eV": {"HSE06": 0.45, "DD-r²SCAN": 0.81, "HISS": 0.92, "r²SCAN": -0.16}, "barrier_rests_on_an_extended_curve_in": "DD-r²SCAN, HISS and r²SCAN", "barrier_on_the_curves_eV": {"DD-r²SCAN": 0.03, "HISS": 0.04}, "Marcus's_barrier_eV": {"HSE06": 0.12, "DD-r²SCAN": 0.04, "HISS": 0.04, "r²SCAN": 0.31}, "absorbed_light_that_frees_the_carrier_eV": {"HSE06": 1.89, "DD-r²SCAN": 2.21, "HISS": 2.39, "r²SCAN": 0.84}, "direct_multiphonon_cross_section_at_300_K_cm²": {"HSE06": 1.1e-15, "DD-r²SCAN": 1.5e-14, "HISS": 9e-15, "r²SCAN": 2.2e-19}, "its_range_among_the_hybrids_in_decades": 1.1, "in_HSE06": {"coupling_eV_per_u½Å": 0.041, "coupling_taken_at": "Y_Hf–H_i(+1)", "Sommerfeld_factor_at_300_K": 1.0, "coefficient_at_300_K_cm³_per_s": 8.2e-09, "cross_section_cm²": {"150 K": 5e-16, "450 K": 1.8e-15}, "its_activation_energy_near_300_K_eV": 0.03}}, "agreement_between_methods": {"the_level_lies": {"in the gap's lower half": "HSE06, DD-r²SCAN and HISS", "outside the gap": "r²SCAN"}, "the_lower_barrier_on_the_curves_is": {"the hole's": "HSE06, DD-r²SCAN, HISS and r²SCAN"}, "the_electron's_capture_is": {"inverted": "HSE06, DD-r²SCAN, HISS and r²SCAN"}, "the_hole's_capture_is": {"not inverted": "HSE06, DD-r²SCAN, HISS and r²SCAN"}, "range_of_λ_among_the_hybrids_as_percent_of_its_mean": 13}, "atoms_in_HSE06": {"orbital_that_takes_the_carrier": "By Löwdin's projections at x = 0.5 and one k-point, which can make like atoms differ, it has 47% on O9 (mostly p), 28% on O10 (mostly p) and 6% on O11 (mostly p), and 2% on the half of the atoms that is furthest from the defect.", "bonds_and_near_distances_that_change_most_Å_from_+1_to_0": ["O9–O10 2.33 → 2.69", "Zr4–O10 2.364 → 2.150", "O9–Zr3 2.108 → 1.988", "O9–Y1 2.377 → 2.280", "O13–Zr3 2.150 → 2.241", "Zr2–O9 2.160 → 2.087", "Zr2–O12 2.053 → 2.122"], "columns": "atom | place at x = 0, in Å from the defect's middle | move to x = 1, in Å | moments at x = 0 and 1, in μB | Bader charges likewise", "nearest_atoms": ["Y1 | -1.34 -0.25 0.16 | 0.00 0.02 0.05 | 0.01 0.00 | 2.28 2.27", "H1 | 1.34 0.25 -0.16 | 0.04 -0.03 -0.01 | 0.00 0.00 | 0.58 0.58", "O1 | 0.64 0.79 -0.55 | 0.02 -0.01 0.04 | 0.00 0.00 | -1.32 -1.33", "O2 | 2.44 -1.16 -1.08 | 0.00 0.00 -0.01 | 0.00 0.00 | -1.40 -1.40", "O3 | -2.13 1.57 -0.64 | -0.01 0.00 0.01 | 0.00 0.00 | -1.38 -1.38", "O4 | -2.68 -1.30 1.51 | -0.03 -0.01 0.00 | 0.00 0.00 | -1.39 -1.39", "O5 | 3.13 1.50 -0.50 | 0.03 0.00 -0.02 | 0.01 0.00 | -1.38 -1.38", "O6 | -0.11 -1.64 -1.17 | 0.00 0.01 0.01 | 0.00 0.00 | -1.40 -1.40", "O7 | -2.90 -1.31 -1.13 | 0.00 0.00 0.00 | 0.00 0.00 | -1.39 -1.39", "O8 | 0.04 -1.60 1.48 | 0.01 -0.01 0.00 | 0.00 0.00 | -1.39 -1.39", "O9 | -0.52 0.92 2.06 | -0.15 -0.11 0.07 | 0.58 0.00 | -1.00 -1.36", "Hf1 | 1.42 2.64 0.17 | 0.04 -0.01 0.04 | 0.00 0.00 | 2.77 2.77", "Zr1 | 1.08 -0.30 -2.50 | -0.01 0.00 0.00 | 0.00 0.00 | 2.73 2.72", "O10 | 1.75 1.43 1.93 | 0.18 0.05 0.04 | 0.32 0.00 | -1.19 -1.37", "Zr2 | 1.10 -0.32 2.78 | -0.05 0.12 -0.04 | -0.01 0.00 | 2.73 2.73", "Zr3 | -1.61 2.59 2.74 | 0.03 -0.12 -0.01 | 0.00 0.00 | 2.74 2.73", "Zr4 | 3.71 2.49 2.74 | -0.01 -0.03 -0.03 | 0.01 0.00 | 2.74 2.74", "O12 | 2.46 -1.26 4.00 | -0.02 0.04 -0.03 | 0.00 0.00 | -1.38 -1.39", "O13 | -2.83 3.84 3.98 | 0.00 -0.01 0.00 | 0.00 0.00 | -1.39 -1.39"]}, "curves_in_HSE06": {"columns": "x | Q in u½Å | the cell's energy in eV above its own minimum, of Y_Hf–H_i(+1) | of Y_Hf–H_i(0). Brackets mark a point that the curve leaves out, as one charge's electrons are changing their state there or before it, and a dash one that wasn't obtained.", "points": ["-1.56 | -4.21 | 2.630 | 7.858", "-1.18 | -3.18 | 1.423 | 5.661", "-0.80 | -2.15 | 0.618 | 3.795", "-0.41 | -1.11 | 0.157 | 2.311", "0.00 | 0.00 | 0.000 | 1.150", "0.25 | 0.67 | 0.053 | 0.645", "0.50 | 1.35 | 0.202 | 0.287", "0.75 | 2.02 | 0.420 | 0.072", "1.00 | 2.70 | (0.562) | 0.000", "1.35 | 3.64 | (0.689) | 0.142", "1.72 | 4.64 | (1.125) | 0.606", "2.09 | 5.63 | (1.899) | 1.410", "2.46 | 6.64 | (3.071) | 2.616"]}, "host_crystal": {"primitive_cell_Å": ["0.0000 5.0511 0.0000", "-0.0077 0.0000 5.0781", "5.2654 0.0000 -0.0080"], "supercell_matrix": [[-2, 1, -1], [1, -2, -1], [-1, -2, 1]], "nearest_image_Å": 12.5, "means_over_directions_in_r²SCAN": {"optical_permittivity": 4.88, "static_permittivity": 23.6, "mean_longitudinal_optical_phonon_meV": 83}, "masses_of_one_band_and_valley_in_HSE06": {"electron": {"density_of_states": 1.8, "harmonic_mean": 1.8}, "hole": {"density_of_states": 2.5, "harmonic_mean": 1.7}}}, "notes_on_the_results": {"notes_with_values_in_HSE06_unless_they_name_another_method": ["In HISS the carrier changes its orbital on the defect between the minima. The curves keep to one orbital, so barriers beyond that change are less sure.", "In r²SCAN the level lies outside the gap, so one of the two charges would give up its carrier to a band.", "With no defect, this host traps two holes in HSE06 as an O–O bond, and this level is little deeper than that, if at all. "]}, "run_times": ["HSE06 relaxation and search for lower electronic states in our DFT code, 3 runs (145 atoms): 27 to 51 s each on one H100.", "HSE06 in our DFT code: both charges' relaxations, the points of both curves, and the searches for lower electronic states (145 atoms): 258 s on one H100.", "HSE06 relaxation of the perfect supercell, and band edges in the primitive cell, in our DFT code (144 atoms): 24 s on one H200.", "HSE06 electron–phonon couplings with the band edges in our DFT code (145 atoms): 134 s on one H100.", "DD-r²SCAN in our DFT code: both charges' relaxations, the points of both curves, and the searches for lower electronic states (145 atoms): 349 s on one H100.", "DD-r²SCAN relaxation of the perfect supercell, and band edges in the primitive cell, in our DFT code (144 atoms): 24 s on one H200.", "HISS in our DFT code: both charges' relaxations, the points of both curves, and the searches for lower electronic states (145 atoms): 377 s on one H100.", "HISS relaxation of the perfect supercell, and band edges in the primitive cell, in our DFT code (144 atoms): 34 s on one H200.", "r²SCAN in our DFT code: both charges' relaxations, the points of both curves, and the searches for lower electronic states (145 atoms): 1,272 s on 32 vCPUs (Intel Xeon 6975P-C).", "r²SCAN relaxation of the perfect supercell, and band edges in the primitive cell, in our DFT code (144 atoms): 17 s on 32 vCPUs (AMD EPYC)."]}